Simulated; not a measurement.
{"series": "exchange with a surface group, as a guest atom changes (reaction: H₂(g) + Cl* → H* + HCl(g); crystal: Si; face: (001)-2×1; cover of the other sites: Cl; at a surface Si atom)", "what_changes": "a guest atom", "about": "These values are gathered from the members' own records, and the series may have further members that aren't given here. A pair of members is compared in the methods that have both. The methods disagree on it if two put it in opposite orders, each by more than any stated margin, and it's otherwise too close to tell if one is within that margin. Signs are counted likewise. A percentage is null where the mean size is within the margin. Agreement between methods doesn't show that they're right.", "quantities": [{"quantity": "the barrier from the lowest earlier minimum on the surface to the saddle, in eV", "methods_and_checks": [{"for": ["none", "with one C atom just under the site", "with one Ge atom just under the site"], "about": "Plane-wave PAW DFT on slabs in the DFT code, with no zero-point terms. A learned potential proposed the structures, r²SCAN+rVV10 converged them, and any other method is a single point on those. This sort of step hasn't been checked against measurements. Where 17 of our saddles' energies from the gas were set against experiments, mostly for small molecules on silicon and metals, r²SCAN+rVV10 was off by 0.38 eV on average (70% of their mean size), and too low in 16. On the same structures the error was 0.30 eV (55%) in rev-vdW-DF2, 0.28 eV (51%) in RPBE. RPBE has no dispersion term, so can put a state that dispersion binds, as it does a large adsorbed molecule, far too high. The methods' agreement is therefore also counted without it. A value “on a cluster” is a hybrid's on the slab, corrected to the named method on a cluster that is cut from it, and so isn't independent of that hybrid's."}, {"for": ["with one P atom just under the site"], "about": "Plane-wave PAW DFT on slabs in the DFT code, with no zero-point terms. A learned potential proposed the structures, r²SCAN+rVV10 converged them, and any other method is a single point on those. This sort of step hasn't been checked against measurements. Where 17 of our saddles' energies from the gas were set against experiments, mostly for small molecules on silicon and metals, r²SCAN+rVV10 was off by 0.38 eV on average (70% of their mean size), and too low in 16. On the same structures the error was 0.30 eV (55%) in rev-vdW-DF2, 0.28 eV (51%) in RPBE. RPBE has no dispersion term, so can put a state that dispersion binds, as it does a large adsorbed molecule, far too high. The methods' agreement is therefore also counted without it."}], "members": [{"member": "none", "r²SCAN+rVV10": 1.99, "CCSD(T) on a cluster": 2.16, "HSE06-D3(BJ)": 1.99, "rev-vdW-DF2": 1.94, "RPBE": 2.33, "ωB97M-V": 2.08}, {"member": "with one C atom just under the site", "r²SCAN+rVV10": 1.92, "CCSD(T) on a cluster": 2.11, "HSE06-D3(BJ)": 1.91, "rev-vdW-DF2": 1.87, "RPBE": 2.24, "ωB97M-V": 2.04}, {"member": "with one Ge atom just under the site", "r²SCAN+rVV10": 2.01, "CCSD(T) on a cluster": 2.19, "HSE06-D3(BJ)": 2.01, "rev-vdW-DF2": 1.97, "RPBE": 2.36, "ωB97M-V": 2.11}, {"member": "with one P atom just under the site", "note": "On a finer k-mesh, r²SCAN+rVV10 gives 2.0 eV. The program warned of one of its states in HSE06-D3(BJ).", "r²SCAN+rVV10": 1.97, "HSE06-D3(BJ)": 1.96, "rev-vdW-DF2": 1.93, "RPBE": 2.33}], "agreement": {"margin": 0.03, "all methods but CCSD(T) on a cluster and RPBE": {"on_each_member's_sign": {"agree": 4, "disagree": 0}, "on_each_pair's_order": {"agree": 4, "disagree": 0, "too_close_to_tell": 2}}, "all methods": {"on_each_member's_sign": {"agree": 4, "disagree": 0}, "on_each_pair's_order": {"agree": 3, "disagree": 0, "too_close_to_tell": 3}}, "HSE06-D3(BJ) against r²SCAN+rVV10": {"on_each_member's_sign": {"agree": 4, "disagree": 0}, "on_each_pair's_order": {"agree": 4, "disagree": 0, "too_close_to_tell": 2}, "mean_difference": -0.005, "mean_absolute_difference_as_percent_of_the_mean_size": 0.3, "mean_absolute_difference_in_changes_between_members_as_percent_of_their_mean_size": 13.8}, "rev-vdW-DF2 against r²SCAN+rVV10": {"on_each_member's_sign": {"agree": 4, "disagree": 0}, "on_each_pair's_order": {"agree": 4, "disagree": 0, "too_close_to_tell": 2}, "mean_difference": -0.045, "mean_absolute_difference_as_percent_of_the_mean_size": 2.3, "mean_absolute_difference_in_changes_between_members_as_percent_of_their_mean_size": 13.8}, "ωB97M-V against r²SCAN+rVV10": {"on_each_member's_sign": {"agree": 3, "disagree": 0}, "on_each_pair's_order": {"agree": 2, "disagree": 0, "too_close_to_tell": 1}, "mean_difference": 0.103, "mean_absolute_difference_as_percent_of_the_mean_size": 5.2, "mean_absolute_difference_in_changes_between_members_as_percent_of_their_mean_size": 33.3}, "RPBE against r²SCAN+rVV10": {"on_each_member's_sign": {"agree": 4, "disagree": 0}, "on_each_pair's_order": {"agree": 3, "disagree": 0, "too_close_to_tell": 3}, "mean_difference": 0.343, "mean_absolute_difference_as_percent_of_the_mean_size": 17.4, "mean_absolute_difference_in_changes_between_members_as_percent_of_their_mean_size": 44.8}, "CCSD(T) on a cluster against r²SCAN+rVV10": {"on_each_member's_sign": {"agree": 3, "disagree": 0}, "on_each_pair's_order": {"agree": 2, "disagree": 0, "too_close_to_tell": 1}, "mean_difference": 0.18, "mean_absolute_difference_as_percent_of_the_mean_size": 9.1, "mean_absolute_difference_in_changes_between_members_as_percent_of_their_mean_size": 22.2}}}, {"quantity": "the largest rise on the whole way from the reactants to the products, any desorption included, in eV", "methods_and_checks": [{"for": ["none", "with one C atom just under the site", "with one Ge atom just under the site"], "about": "Plane-wave PAW DFT on slabs in the DFT code, with no zero-point terms. A learned potential proposed the structures, r²SCAN+rVV10 converged them, and any other method is a single point on those. This sort of step hasn't been checked against measurements. Where 17 of our saddles' energies from the gas were set against experiments, mostly for small molecules on silicon and metals, r²SCAN+rVV10 was off by 0.38 eV on average (70% of their mean size), and too low in 16. On the same structures the error was 0.30 eV (55%) in rev-vdW-DF2, 0.28 eV (51%) in RPBE. RPBE has no dispersion term, so can put a state that dispersion binds, as it does a large adsorbed molecule, far too high. The methods' agreement is therefore also counted without it. A value “on a cluster” is a hybrid's on the slab, corrected to the named method on a cluster that is cut from it, and so isn't independent of that hybrid's."}, {"for": ["with one P atom just under the site"], "about": "Plane-wave PAW DFT on slabs in the DFT code, with no zero-point terms. A learned potential proposed the structures, r²SCAN+rVV10 converged them, and any other method is a single point on those. This sort of step hasn't been checked against measurements. Where 17 of our saddles' energies from the gas were set against experiments, mostly for small molecules on silicon and metals, r²SCAN+rVV10 was off by 0.38 eV on average (70% of their mean size), and too low in 16. On the same structures the error was 0.30 eV (55%) in rev-vdW-DF2, 0.28 eV (51%) in RPBE. RPBE has no dispersion term, so can put a state that dispersion binds, as it does a large adsorbed molecule, far too high. The methods' agreement is therefore also counted without it."}], "members": [{"member": "none", "r²SCAN+rVV10": 1.99, "CCSD(T) on a cluster": 2.16, "HSE06-D3(BJ)": 1.99, "rev-vdW-DF2": 1.94, "RPBE": 2.33, "ωB97M-V": 2.08}, {"member": "with one C atom just under the site", "r²SCAN+rVV10": 1.92, "CCSD(T) on a cluster": 2.11, "HSE06-D3(BJ)": 1.91, "rev-vdW-DF2": 1.87, "RPBE": 2.24, "ωB97M-V": 2.04}, {"member": "with one Ge atom just under the site", "r²SCAN+rVV10": 2.01, "CCSD(T) on a cluster": 2.19, "HSE06-D3(BJ)": 2.01, "rev-vdW-DF2": 1.97, "RPBE": 2.36, "ωB97M-V": 2.11}, {"member": "with one P atom just under the site", "note": "On a finer k-mesh, r²SCAN+rVV10 gives 2.0 eV. The program warned of one of its states in HSE06-D3(BJ).", "r²SCAN+rVV10": 1.97, "HSE06-D3(BJ)": 1.96, "rev-vdW-DF2": 1.93, "RPBE": 2.33}], "agreement": {"margin": 0.03, "all methods but CCSD(T) on a cluster and RPBE": {"on_each_member's_sign": {"agree": 4, "disagree": 0}, "on_each_pair's_order": {"agree": 4, "disagree": 0, "too_close_to_tell": 2}}, "all methods": {"on_each_member's_sign": {"agree": 4, "disagree": 0}, "on_each_pair's_order": {"agree": 3, "disagree": 0, "too_close_to_tell": 3}}, "HSE06-D3(BJ) against r²SCAN+rVV10": {"on_each_member's_sign": {"agree": 4, "disagree": 0}, "on_each_pair's_order": {"agree": 4, "disagree": 0, "too_close_to_tell": 2}, "mean_difference": -0.005, "mean_absolute_difference_as_percent_of_the_mean_size": 0.3, "mean_absolute_difference_in_changes_between_members_as_percent_of_their_mean_size": 13.8}, "rev-vdW-DF2 against r²SCAN+rVV10": {"on_each_member's_sign": {"agree": 4, "disagree": 0}, "on_each_pair's_order": {"agree": 4, "disagree": 0, "too_close_to_tell": 2}, "mean_difference": -0.045, "mean_absolute_difference_as_percent_of_the_mean_size": 2.3, "mean_absolute_difference_in_changes_between_members_as_percent_of_their_mean_size": 13.8}, "ωB97M-V against r²SCAN+rVV10": {"on_each_member's_sign": {"agree": 3, "disagree": 0}, "on_each_pair's_order": {"agree": 2, "disagree": 0, "too_close_to_tell": 1}, "mean_difference": 0.103, "mean_absolute_difference_as_percent_of_the_mean_size": 5.2, "mean_absolute_difference_in_changes_between_members_as_percent_of_their_mean_size": 33.3}, "RPBE against r²SCAN+rVV10": {"on_each_member's_sign": {"agree": 4, "disagree": 0}, "on_each_pair's_order": {"agree": 3, "disagree": 0, "too_close_to_tell": 3}, "mean_difference": 0.343, "mean_absolute_difference_as_percent_of_the_mean_size": 17.4, "mean_absolute_difference_in_changes_between_members_as_percent_of_their_mean_size": 44.8}, "CCSD(T) on a cluster against r²SCAN+rVV10": {"on_each_member's_sign": {"agree": 3, "disagree": 0}, "on_each_pair's_order": {"agree": 2, "disagree": 0, "too_close_to_tell": 1}, "mean_difference": 0.18, "mean_absolute_difference_as_percent_of_the_mean_size": 9.1, "mean_absolute_difference_in_changes_between_members_as_percent_of_their_mean_size": 22.2}}}, {"quantity": "the saddle's energy from the gas, in eV", "methods_and_checks": [{"for": ["none", "with one C atom just under the site", "with one Ge atom just under the site"], "about": "Plane-wave PAW DFT on slabs in the DFT code, with no zero-point terms. A learned potential proposed the structures, r²SCAN+rVV10 converged them, and any other method is a single point on those. This sort of step hasn't been checked against measurements. Where 17 of our saddles' energies from the gas were set against experiments, mostly for small molecules on silicon and metals, r²SCAN+rVV10 was off by 0.38 eV on average (70% of their mean size), and too low in 16. On the same structures the error was 0.30 eV (55%) in rev-vdW-DF2, 0.28 eV (51%) in RPBE. RPBE has no dispersion term, so can put a state that dispersion binds, as it does a large adsorbed molecule, far too high. The methods' agreement is therefore also counted without it. A value “on a cluster” is a hybrid's on the slab, corrected to the named method on a cluster that is cut from it, and so isn't independent of that hybrid's."}, {"for": ["with one P atom just under the site"], "about": "Plane-wave PAW DFT on slabs in the DFT code, with no zero-point terms. A learned potential proposed the structures, r²SCAN+rVV10 converged them, and any other method is a single point on those. This sort of step hasn't been checked against measurements. Where 17 of our saddles' energies from the gas were set against experiments, mostly for small molecules on silicon and metals, r²SCAN+rVV10 was off by 0.38 eV on average (70% of their mean size), and too low in 16. On the same structures the error was 0.30 eV (55%) in rev-vdW-DF2, 0.28 eV (51%) in RPBE. RPBE has no dispersion term, so can put a state that dispersion binds, as it does a large adsorbed molecule, far too high. The methods' agreement is therefore also counted without it."}], "members": [{"member": "none", "r²SCAN+rVV10": 1.96, "CCSD(T) on a cluster": 2.12, "HSE06-D3(BJ)": 1.94, "rev-vdW-DF2": 1.9, "RPBE": 2.34, "ωB97M-V": 2.04}, {"member": "with one C atom just under the site", "r²SCAN+rVV10": 1.89, "CCSD(T) on a cluster": 2.07, "HSE06-D3(BJ)": 1.86, "rev-vdW-DF2": 1.83, "RPBE": 2.25, "ωB97M-V": 2.0}, {"member": "with one Ge atom just under the site", "r²SCAN+rVV10": 1.98, "CCSD(T) on a cluster": 2.16, "HSE06-D3(BJ)": 1.96, "rev-vdW-DF2": 1.93, "RPBE": 2.36, "ωB97M-V": 2.07}, {"member": "with one P atom just under the site", "note": "On a finer k-mesh, r²SCAN+rVV10 gives 1.97 eV. The program warned of one of its states in HSE06-D3(BJ).", "r²SCAN+rVV10": 1.95, "HSE06-D3(BJ)": 1.91, "rev-vdW-DF2": 1.89, "RPBE": 2.34}], "agreement": {"margin": 0.03, "all methods but CCSD(T) on a cluster and RPBE": {"on_each_member's_sign": {"agree": 4, "disagree": 0}, "on_each_pair's_order": {"agree": 3, "disagree": 0, "too_close_to_tell": 3}}, "all methods": {"on_each_member's_sign": {"agree": 4, "disagree": 0}, "on_each_pair's_order": {"agree": 3, "disagree": 0, "too_close_to_tell": 3}}, "HSE06-D3(BJ) against r²SCAN+rVV10": {"on_each_member's_sign": {"agree": 4, "disagree": 0}, "on_each_pair's_order": {"agree": 3, "disagree": 0, "too_close_to_tell": 3}, "mean_difference": -0.0275, "mean_absolute_difference_as_percent_of_the_mean_size": 1.4, "mean_absolute_difference_in_changes_between_members_as_percent_of_their_mean_size": 25.0}, "rev-vdW-DF2 against r²SCAN+rVV10": {"on_each_member's_sign": {"agree": 4, "disagree": 0}, "on_each_pair's_order": {"agree": 3, "disagree": 0, "too_close_to_tell": 3}, "mean_difference": -0.0575, "mean_absolute_difference_as_percent_of_the_mean_size": 3.0, "mean_absolute_difference_in_changes_between_members_as_percent_of_their_mean_size": 10.7}, "ωB97M-V against r²SCAN+rVV10": {"on_each_member's_sign": {"agree": 3, "disagree": 0}, "on_each_pair's_order": {"agree": 2, "disagree": 0, "too_close_to_tell": 1}, "mean_difference": 0.0933, "mean_absolute_difference_as_percent_of_the_mean_size": 4.8, "mean_absolute_difference_in_changes_between_members_as_percent_of_their_mean_size": 33.3}, "RPBE against r²SCAN+rVV10": {"on_each_member's_sign": {"agree": 4, "disagree": 0}, "on_each_pair's_order": {"agree": 3, "disagree": 0, "too_close_to_tell": 3}, "mean_difference": 0.377, "mean_absolute_difference_as_percent_of_the_mean_size": 19.4, "mean_absolute_difference_in_changes_between_members_as_percent_of_their_mean_size": 32.1}, "CCSD(T) on a cluster against r²SCAN+rVV10": {"on_each_member's_sign": {"agree": 3, "disagree": 0}, "on_each_pair's_order": {"agree": 2, "disagree": 0, "too_close_to_tell": 1}, "mean_difference": 0.173, "mean_absolute_difference_as_percent_of_the_mean_size": 8.9, "mean_absolute_difference_in_changes_between_members_as_percent_of_their_mean_size": 22.2}}}, {"quantity": "the adsorption energy, in eV", "methods_and_checks": [{"for": ["none", "with one C atom just under the site", "with one Ge atom just under the site"], "about": "Plane-wave PAW DFT on slabs in the DFT code, with no zero-point terms. A learned potential proposed the structures, r²SCAN+rVV10 converged them, and any other method is a single point on those. This sort of step hasn't been checked against measurements. Where 17 of our saddles' energies from the gas were set against experiments, mostly for small molecules on silicon and metals, r²SCAN+rVV10 was off by 0.38 eV on average (70% of their mean size), and too low in 16. On the same structures the error was 0.30 eV (55%) in rev-vdW-DF2, 0.28 eV (51%) in RPBE. RPBE has no dispersion term, so can put a state that dispersion binds, as it does a large adsorbed molecule, far too high. The methods' agreement is therefore also counted without it. A value “on a cluster” is a hybrid's on the slab, corrected to the named method on a cluster that is cut from it, and so isn't independent of that hybrid's."}, {"for": ["with one P atom just under the site"], "about": "Plane-wave PAW DFT on slabs in the DFT code, with no zero-point terms. A learned potential proposed the structures, r²SCAN+rVV10 converged them, and any other method is a single point on those. This sort of step hasn't been checked against measurements. Where 17 of our saddles' energies from the gas were set against experiments, mostly for small molecules on silicon and metals, r²SCAN+rVV10 was off by 0.38 eV on average (70% of their mean size), and too low in 16. On the same structures the error was 0.30 eV (55%) in rev-vdW-DF2, 0.28 eV (51%) in RPBE. RPBE has no dispersion term, so can put a state that dispersion binds, as it does a large adsorbed molecule, far too high. The methods' agreement is therefore also counted without it."}], "members": [{"member": "none", "r²SCAN+rVV10": -0.03, "CCSD(T) on a cluster": -0.04, "HSE06-D3(BJ)": -0.05, "rev-vdW-DF2": -0.04, "RPBE": 0.01, "ωB97M-V": -0.04}, {"member": "with one C atom just under the site", "r²SCAN+rVV10": -0.03, "CCSD(T) on a cluster": -0.04, "HSE06-D3(BJ)": -0.05, "rev-vdW-DF2": -0.04, "RPBE": 0.01, "ωB97M-V": -0.04}, {"member": "with one Ge atom just under the site", "r²SCAN+rVV10": -0.03, "CCSD(T) on a cluster": -0.04, "HSE06-D3(BJ)": -0.05, "rev-vdW-DF2": -0.04, "RPBE": 0.01, "ωB97M-V": -0.04}, {"member": "with one P atom just under the site", "note": "The program warned of one of its states in HSE06-D3(BJ).", "r²SCAN+rVV10": -0.03, "HSE06-D3(BJ)": -0.05, "rev-vdW-DF2": -0.04, "RPBE": 0.01}], "agreement": {"margin": 0.03, "all methods but CCSD(T) on a cluster and RPBE": {"on_each_member's_sign": {"agree": 0, "disagree": 0, "too_close_to_tell": 4}, "on_each_pair's_order": {"agree": 0, "disagree": 0, "too_close_to_tell": 6}}, "all methods": {"on_each_member's_sign": {"agree": 0, "disagree": 0, "too_close_to_tell": 4}, "on_each_pair's_order": {"agree": 0, "disagree": 0, "too_close_to_tell": 6}}, "HSE06-D3(BJ) against r²SCAN+rVV10": {"on_each_member's_sign": {"agree": 0, "disagree": 0, "too_close_to_tell": 4}, "on_each_pair's_order": {"agree": 0, "disagree": 0, "too_close_to_tell": 6}, "mean_difference": -0.02, "mean_absolute_difference_as_percent_of_the_mean_size": null, "mean_absolute_difference_in_changes_between_members_as_percent_of_their_mean_size": null}, "rev-vdW-DF2 against r²SCAN+rVV10": {"on_each_member's_sign": {"agree": 0, "disagree": 0, "too_close_to_tell": 4}, "on_each_pair's_order": {"agree": 0, "disagree": 0, "too_close_to_tell": 6}, "mean_difference": -0.01, "mean_absolute_difference_as_percent_of_the_mean_size": null, "mean_absolute_difference_in_changes_between_members_as_percent_of_their_mean_size": null}, "ωB97M-V against r²SCAN+rVV10": {"on_each_member's_sign": {"agree": 0, "disagree": 0, "too_close_to_tell": 3}, "on_each_pair's_order": {"agree": 0, "disagree": 0, "too_close_to_tell": 3}, "mean_difference": -0.01, "mean_absolute_difference_as_percent_of_the_mean_size": null, "mean_absolute_difference_in_changes_between_members_as_percent_of_their_mean_size": null}, "RPBE against r²SCAN+rVV10": {"on_each_member's_sign": {"agree": 0, "disagree": 0, "too_close_to_tell": 4}, "on_each_pair's_order": {"agree": 0, "disagree": 0, "too_close_to_tell": 6}, "mean_difference": 0.04, "mean_absolute_difference_as_percent_of_the_mean_size": null, "mean_absolute_difference_in_changes_between_members_as_percent_of_their_mean_size": null}, "CCSD(T) on a cluster against r²SCAN+rVV10": {"on_each_member's_sign": {"agree": 0, "disagree": 0, "too_close_to_tell": 3}, "on_each_pair's_order": {"agree": 0, "disagree": 0, "too_close_to_tell": 3}, "mean_difference": -0.01, "mean_absolute_difference_as_percent_of_the_mean_size": null, "mean_absolute_difference_in_changes_between_members_as_percent_of_their_mean_size": null}}}, {"quantity": "the reaction energy, in eV", "methods_and_checks": [{"for": ["none", "with one C atom just under the site", "with one Ge atom just under the site"], "about": "Plane-wave PAW DFT on slabs in the DFT code, with no zero-point terms. A learned potential proposed the structures, r²SCAN+rVV10 converged them, and any other method is a single point on those. This sort of step hasn't been checked against measurements. Where 17 of our saddles' energies from the gas were set against experiments, mostly for small molecules on silicon and metals, r²SCAN+rVV10 was off by 0.38 eV on average (70% of their mean size), and too low in 16. On the same structures the error was 0.30 eV (55%) in rev-vdW-DF2, 0.28 eV (51%) in RPBE. RPBE has no dispersion term, so can put a state that dispersion binds, as it does a large adsorbed molecule, far too high. The methods' agreement is therefore also counted without it. A value “on a cluster” is a hybrid's on the slab, corrected to the named method on a cluster that is cut from it, and so isn't independent of that hybrid's."}, {"for": ["with one P atom just under the site"], "about": "Plane-wave PAW DFT on slabs in the DFT code, with no zero-point terms. A learned potential proposed the structures, r²SCAN+rVV10 converged them, and any other method is a single point on those. This sort of step hasn't been checked against measurements. Where 17 of our saddles' energies from the gas were set against experiments, mostly for small molecules on silicon and metals, r²SCAN+rVV10 was off by 0.38 eV on average (70% of their mean size), and too low in 16. On the same structures the error was 0.30 eV (55%) in rev-vdW-DF2, 0.28 eV (51%) in RPBE. RPBE has no dispersion term, so can put a state that dispersion binds, as it does a large adsorbed molecule, far too high. The methods' agreement is therefore also counted without it."}], "members": [{"member": "none", "r²SCAN+rVV10": 0.78, "CCSD(T) on a cluster": 0.7, "HSE06-D3(BJ)": 0.75, "rev-vdW-DF2": 0.77, "RPBE": 0.49, "ωB97M-V": 0.73}, {"member": "with one C atom just under the site", "r²SCAN+rVV10": 0.74, "CCSD(T) on a cluster": 0.67, "HSE06-D3(BJ)": 0.7, "rev-vdW-DF2": 0.72, "RPBE": 0.39, "ωB97M-V": 0.7}, {"member": "with one Ge atom just under the site", "r²SCAN+rVV10": 0.79, "CCSD(T) on a cluster": 0.71, "HSE06-D3(BJ)": 0.76, "rev-vdW-DF2": 0.78, "RPBE": 0.51, "ωB97M-V": 0.73}, {"member": "with one P atom just under the site", "note": "The program warned of one of its states in HSE06-D3(BJ).", "r²SCAN+rVV10": 0.79, "HSE06-D3(BJ)": 0.76, "rev-vdW-DF2": 0.78, "RPBE": 0.48}], "agreement": {"margin": 0.03, "all methods but CCSD(T) on a cluster and RPBE": {"on_each_member's_sign": {"agree": 4, "disagree": 0}, "on_each_pair's_order": {"agree": 1, "disagree": 0, "too_close_to_tell": 5}}, "all methods": {"on_each_member's_sign": {"agree": 4, "disagree": 0}, "on_each_pair's_order": {"agree": 1, "disagree": 0, "too_close_to_tell": 5}}, "HSE06-D3(BJ) against r²SCAN+rVV10": {"on_each_member's_sign": {"agree": 4, "disagree": 0}, "on_each_pair's_order": {"agree": 3, "disagree": 0, "too_close_to_tell": 3}, "mean_difference": -0.0325, "mean_absolute_difference_as_percent_of_the_mean_size": 4.2, "mean_absolute_difference_in_changes_between_members_as_percent_of_their_mean_size": null}, "rev-vdW-DF2 against r²SCAN+rVV10": {"on_each_member's_sign": {"agree": 4, "disagree": 0}, "on_each_pair's_order": {"agree": 3, "disagree": 0, "too_close_to_tell": 3}, "mean_difference": -0.0125, "mean_absolute_difference_as_percent_of_the_mean_size": 1.6, "mean_absolute_difference_in_changes_between_members_as_percent_of_their_mean_size": null}, "ωB97M-V against r²SCAN+rVV10": {"on_each_member's_sign": {"agree": 3, "disagree": 0}, "on_each_pair's_order": {"agree": 0, "disagree": 0, "too_close_to_tell": 3}, "mean_difference": -0.05, "mean_absolute_difference_as_percent_of_the_mean_size": 6.5, "mean_absolute_difference_in_changes_between_members_as_percent_of_their_mean_size": 40.0}, "RPBE against r²SCAN+rVV10": {"on_each_member's_sign": {"agree": 4, "disagree": 0}, "on_each_pair's_order": {"agree": 3, "disagree": 0, "too_close_to_tell": 3}, "mean_difference": -0.307, "mean_absolute_difference_as_percent_of_the_mean_size": 39.7, "mean_absolute_difference_in_changes_between_members_as_percent_of_their_mean_size": null}, "CCSD(T) on a cluster against r²SCAN+rVV10": {"on_each_member's_sign": {"agree": 3, "disagree": 0}, "on_each_pair's_order": {"agree": 1, "disagree": 0, "too_close_to_tell": 2}, "mean_difference": -0.0767, "mean_absolute_difference_as_percent_of_the_mean_size": 10.0, "mean_absolute_difference_in_changes_between_members_as_percent_of_their_mean_size": 20.0}}}]}